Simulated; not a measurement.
{"formula": "Na2CePaTe4", "space_group": "P2/m", "property": "magnetic ground state among collinear orders", "method": {"name": "r²SCAN+rVV10", "program": "dft", "known_error": "On compounds of Ce, Yb and the actinides in our tests, it told rightly whether a magnet has a net moment or is an antiferromagnet in 29 of 41, and gave moments to 30 of 43 that have no magnetic order. Its competing phases and elements may have used any of our builds. Put on one zero, their energies agreed within 0.13 meV per atom in nine of ten, but about one magnetic run in fifty ended in another state."}, "notes": ["The moments are spins alone, and a site's is that within a sphere whose radius is about 0.4 of its atom's shortest bond.", "A label such as Te2 counts that element's sites, in the structure's order.", "The values with spin–orbit coupling rest on a further run, with no atom moved and the spins started along c. All the others leave it out. A small change in Ce's spin doesn't show that the coupling matters little.", "The polarisation is averaged over about 0.1 eV.", "Few compounds of Pa have been made, so a missing competing phase is likelier than usual.", "r²SCAN leaves the 4f electron of trivalent Ce at the Fermi level, which can make an insulator a metal. A partly filled 4f shell has several states in r²SCAN, and a calculation can end in one that is up to 0.1 eV per atom above the lowest.", "A partly filled 5f shell has several states in r²SCAN, and a calculation can end in one that is up to 0.1 eV per atom above the lowest, with another gap and another ranking of the magnetic orders. In our tests, r²SCAN's volumes for metals with moments on uranium, plutonium or americium ran from 6% too small to 15% too large.", "r²SCAN+rVV10 can give a metal moments that are too large, or that the real one lacks, and can choose the wrong order.", "The moment on Ce is the spin alone, without the orbital moment, which opposes the spin and is usually larger."], "caution": "Some of these results are doubtful; see the notes after them.", "structure": {"cell": {"a": 7.862, "b": 4.45, "c": 7.896, "beta": 108.73}, "sites": [["Na", "1a", 0, 0, 0], ["Na", "1e", 0.5, 0.5, 0], ["Ce", "1f", 0, 0.5, 0.5], ["Pa", "1g", 0.5, 0, 0.5], ["Te", "2m", 0.2542, 0, 0.7449], ["Te", "2n", 0.2553, 0.5, 0.256]], "relaxed_in": "r²SCAN+rVV10", "starting_structure": "a calculated one from the Alexandria database"}, "values": {"magnetic_order": "ferromagnetic", "kind_of_order_is_decided_in_this_method": false, "net_moment_μB_per_formula_unit": 3.0, "magnetisation_T": 0.13, "site_moments_μB": {"Ce": 1.15, "Pa": 1.47, "Te2": -0.03}, "spin_polarisation_at_fermi_level_percent": 97, "whole_band_gap_of_the_insulating_spin_eV": 1.85, "with_spin_orbit": {"sizes_of_spin_moments_μB": {"Ce": 1.14, "Pa": 1.35}, "net_spin_moment_μB_per_formula_unit": 2.91}, "without_it_on_the_same_k_points": {"sizes_of_spin_moments_μB": {"Ce": 1.15, "Pa": 1.47}, "net_spin_moment_μB_per_formula_unit": 3.0}, "list_of_orders_from_another_structure_or_filling": [{"order": "parallel spins", "energy_meV_per_magnetic_atom": 0}, {"order": "spins opposed in half of the Pa–Pa pairs at 4.44 Å, none of the Ce–Ce pairs at 7.90 Å and 1/4 of the Ce–Pa pairs at 4.51 Å", "energy_meV_per_magnetic_atom": 0.8}, {"order": "spins opposed in none of the Pa–Pa pairs at 4.44 Å, all of the Ce–Ce pairs at 7.90 Å and none of the Ce–Pa pairs at 4.51 Å", "energy_meV_per_magnetic_atom": 1.8}, {"order": "Ce opposed to Pa (spins opposed in none of the Pa–Pa pairs at 4.44 Å, none of the Ce–Ce pairs at 7.90 Å and all of the Ce–Pa pairs at 4.51 Å)", "energy_meV_per_magnetic_atom": 15.3}, {"order": "spins opposed in all of the Pa–Pa pairs at 4.44 Å, all of the Ce–Ce pairs at 7.90 Å and half of the Ce–Pa pairs at 4.51 Å", "energy_meV_per_magnetic_atom": 49}]}, "ground_state": {"method": "r²SCAN+rVV10", "program": "dft", "energy_above_hull_meV_per_atom": 21}, "notes_on_the_results": {"notes": ["By their coarse meshes of k-points, the list's energies can be several meV off.", "The runs in the list of orders had another structure, spin state or filling of the orbitals than the ground state, so their energies don't measure the coupling of its spins.", "The moments on protactinium are the spins alone, without the orbital moment, which opposes the spin and is usually as large or larger. The real moments on protactinium, and their order, may be quite different, and in many such metals they vanish.", "The magnetic order is undecided, since an order that lay near or below parallel spins in rougher runs has no final run on this structure. The values are for the lowest that has one.", "This is the lowest state found from ten collinear starts. The list's distances and energies, per Ce or Pa atom, are from rougher runs with fewer k-points, on the structure to which parallel spins first relaxed. With the full k-points, and relaxed only where that promised a gain, the best other state of short period (spins opposed in none of the Pa–Pa pairs at 4.44 Å, all of Ce–Ce at 7.90 Å and none of Ce–Pa at 4.51 Å) lies 34 meV per Ce or Pa atom higher. An order that turns over less often, as with two layers up and two down, or unevenly, as with one spin in four, lies closer to parallel spins, at +27 meV per Ce or Pa atom with the full k-points, but isn't counted as the best other state. The list leaves out further states, from +19.6 up.", "Parallel spins gain 34 meV per Ce or Pa atom in another structure, to which an opposed order led. Much of that gain may come from another filling of the f orbitals, and not from the atoms' moves.", "Another order, which lay 1.8 meV per Ce or Pa atom above parallel spins in the rougher runs, has no final run on this state's structure. So their lead may be smaller.", "It is a half-metal, with its gap in the minority spin. DFT can miss strong correlation in the 5f bands of protactinium, so the real states at the Fermi level may be quite different.", "Spin–orbit coupling takes the ground state's density of states at the Fermi level from 0.26 to 0.40 per eV per atom."]}}